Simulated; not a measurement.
{"formula": "MgAg3Al2", "space_group": "P6_3/mmc", "property": "electric field gradients and quadrupole couplings", "method": {"name": "r²SCAN", "program": "dft", "known_error": "In our tests on 74 crystals, 83 quadrupole couplings of various elements lay typically 10% from the measured ones, and within 25% four times in five, though small ones can be far off."}, "notes": ["The gradients are for atoms at rest. Vzz is the tensor's principal value of largest size. A coupling is the size of eQVzz/h, for the isotope's tabulated quadrupole moment Q (Stone, IAEA, INDC(NDS)-0833, 2021). A site's number counts its element's sites in the structure's order."], "caution": "Some of these results are doubtful; see the notes after them.", "structure": {"cell": {"a": 4.541, "c": 11.54}, "sites": [["Mg", "2b", 0, 0, 0.25], ["Ag", "2a", 0, 0, 0], ["Ag", "4f", "1/3", "2/3", 0.1258], ["Al", "4f", "1/3", "2/3", 0.6136]], "relaxed_in": "r²SCAN", "starting_structure": "a calculated one from the Alexandria database"}, "values": {"sites": {"Mg": {"Vzz_1e21_V_per_m2": -0.46, "asymmetry": 0.0, "isotope": "25Mg", "quadrupole_coupling_size_MHz": 2.21, "highest_NQR_line_MHz": 0.663}, "Ag1": {"Vzz_1e21_V_per_m2": 0.9, "asymmetry": 0.0}, "Ag2": {"Vzz_1e21_V_per_m2": 3.11, "asymmetry": 0.0}, "Al": {"Vzz_1e21_V_per_m2": 1.85, "asymmetry": 0.0, "Vzz_axis": "along c (towards a neighbouring Ag)", "isotope": "27Al", "quadrupole_coupling_size_MHz": 6.56, "highest_NQR_line_MHz": 1.97}}}, "ground_state": {"method": "r²SCAN", "program": "dft", "energy_above_hull_meV_per_atom": 62, "magnetic_order": "none"}, "notes_on_the_results": {"notes": ["By Löwdin's projections, Al's p orbital along the axis of Vzz holds 0.81 electrons, and the two across it 1.01 each on average. These counts move charge from anions to cations, so they compare only between sites with like neighbours, and to about 0.03 electron. In our tests an imbalance of under 0.2 electron followed the gradient poorly.", "At Mg, Ag1 and Ag2, a coarser mesh of k-points may change the gradient by up to a quarter, or by 0.04 × 10²¹ V/m² where it is small."]}, "run_times": {"this_property": ["r²SCAN single point with electric field gradients (12 atoms, 1,176 k-points): 23 s on 16 vCPUs (Intel Xeon).", "r²SCAN single point with electric field gradients (12 atoms, 605 k-points): 28 s on 4 vCPUs (Intel Xeon).", "r²SCAN single point (12 atoms, 605 k-points): 38 s on 4 vCPUs (Intel Xeon).", "Together these used 11 vCPU-minutes."]}}